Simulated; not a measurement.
{"formula": "Sr2Mg3AgSn4", "space_group": "P-4m2", "property": "plasma frequency and Fermi velocity", "method": {"name": "r²SCAN", "program": "The DFT code and BoltzTraP2 26.3.1", "known_error": "In our tests on 28 metals, its plasma frequencies missed the measured ones by 13% in the median and were mostly too high, most of all in the magnets Fe and FeSn, at 1.7 and 2.6 times the measured."}, "notes": ["The sums over the Fermi surface are at 300 K, without spin–orbit coupling. The plasma frequency is Drude's, unscreened. All electrons are taken to have one mean free path λ, which isn't calculated. Correlations that make electrons heavier are left out."], "caution": "Some of these results are doubtful; see the notes after them.", "values": {"plasma_frequency_eV": 4.04, "rms_fermi_velocity_1e5_m_per_s": 7.81, "resistivity_times_mean_free_path_1e-16_ohm_m2": 26.6, "lowest_plasma_frequency_eV": 1.49, "highest_plasma_frequency_eV": 4.84, "resistivity_times_mean_free_path_along_best_axis_1e-16_ohm_m2": 19.0, "resistivity_times_mean_free_path_along_worst_axis_1e-16_ohm_m2": 128}, "structure": {"cell": {"a": 4.707, "c": 12.326}, "sites": [["Sr", "2g", 0, 0.5, 0.2375], ["Mg", "1a", 0, 0, 0], ["Mg", "2g", 0, 0.5, 0.6407], ["Ag", "1b", 0.5, 0.5, 0], ["Sn", "1c", 0.5, 0.5, 0.5], ["Sn", "1d", 0, 0, 0.5], ["Sn", "2g", 0, 0.5, 0.8648]], "relaxed_in": "r²SCAN", "starting_structure": "a calculated one from the Alexandria database"}, "ground_state": {"method": "r²SCAN", "program": "dft", "energy_above_hull_meV_per_atom": 57, "magnetic_order": "none"}, "notes_on_the_results": {"notes": ["The plasma frequency is 4.84 eV in the ab plane and 1.49 along c, with a root mean square of 4.04. On their own k-mesh, these sums have 0.28 states per eV and atom at the Fermi level.", "The resistivity times λ is 19.0 × 10⁻¹⁶ Ω m² in the ab plane and 128 along c, with a harmonic mean of 26.6.", "These figures aren't quite converged: between the two densest k-meshes that were used, the lowest, the middle and the highest plasma frequency differ by 0.01, 0.17 and 0.17 eV, and their root mean square by 3%.", "A check of the slopes at some points suggests that the interpolation makes the plasma frequency about 3% too high."]}, "run_times": {"this_property": ["r²SCAN single point with band energies (10 atoms, 196 k-points, bands at 40 k-points): 27 s on 4 vCPUs (AMD EPYC).", "r²SCAN single point with band energies, 17 runs (10 atoms, 196 k-points): from 14 s (bands at 90 k-points) to 82 s (bands at 1,787 k-points) on 16 vCPUs (AMD EPYC), summing to 14 min.", "BoltzTraP2, band interpolation and Boltzmann transport, 5 runs (10 atoms, 6 bands): from 3 s (40 irreducible k-points) to 14 s (1,245 irreducible k-points) on 4 vCPUs (Intel Xeon), summing to 35 s.", "BoltzTraP2, band interpolation and Boltzmann transport, 2 runs (10 atoms, 6 bands): 2.4 min (3,318 irreducible k-points) and 7.3 min (8,932 irreducible k-points) on 32 vCPUs (AMD EPYC).", "Together these used 9.0 vCPU-hours."]}}